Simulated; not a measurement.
{"formula": "FeCo6Ga", "space_group": "P-6m2", "property": "magnetic moments under pressure", "method": {"name": "r²SCAN, from cells of slightly less and more volume with the shape and atoms relaxed, at 0 K", "program": "dft", "known_error": "In our tests of r²SCAN on three strongly magnetic metals, the net moment's fall with pressure was within 12% of the measured one in two of them, but three times too small in YFe₂, and in 29 crystals whose d ln m/d ln V was 1 or more, another meta-GGA found no magnetic order in half, and typically differed by a factor of two in the rest."}, "notes": ["The remaining notes are on the crystal's structure and ground state.", "r²SCAN puts the magnetic metals Cr, Fe and Co too low in energy beside many of their compounds, so one that has been made can seem unstable, most of all where that element is among its competing phases.", "r²SCAN can give a metal moments that are too large, or that the real one lacks, and can choose the wrong order."], "caution": "Some of these results are doubtful; see the notes after them.", "structure": {"cell": {"a": 5.024, "c": 4.1}, "sites": [["Fe", "1a", 0, 0, 0], ["Co", "3j", 0.5023, 0.4977, 0], ["Co", "3k", 0.8322, 0.1678, 0.5], ["Ga", "1d", "1/3", "2/3", 0.5]], "relaxed_in": "r²SCAN", "starting_structure": "a calculated one from the Alexandria database"}, "values": {"log_moment_slope_with_log_volume": 0.69, "hydrostatic_bulk_modulus_GPa": 191}, "ground_state": {"method": "r²SCAN", "program": "dft", "energy_above_hull_meV_per_atom": 152, "magnetic_order": "ferromagnetic"}, "notes_on_the_results": {"notes": ["With 2% less and more volume (steps of 0.02 in ln V), and the shape and atoms relaxed, in the same magnetic order, the pressure changes by +4.00 and −3.65 GPa, which is a bulk modulus of 191 GPa. Each 1% of volume changes a by 0.33% and c by 0.35%.", "The integral of the spin density's size, which is 1.89 μB per atom, changes by −1.43% when squeezed and by +1.34% when stretched, so d ln m/d ln V is 0.69. The net moment changes by −0.174 and +0.162 μB per formula unit.", "Its elastic constants didn't settle whether the structure is mechanically stable, and these results are for it with its symmetry kept."]}, "run_times": {"this_property": ["r²SCAN relaxation in a fixed cell, 7 runs (8 atoms, 1,200 k-points, spin-polarised): from 28 s to 47 s (both of those: 3 steps) on 16 vCPUs (Intel Xeon), summing to 4.4 min."]}}